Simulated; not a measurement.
{"formula": "Sr3As4", "space_group": "Fdd2", "property": "quasiparticle band gap", "method": {"name": "G₀W₀ from r²SCAN, without phonons or spin–orbit coupling, but for the values that name the coupling", "program": "dft", "known_error": "In our tests on 44 semiconductors without heavy atoms, none an oxide, G₀W₀ from r²SCAN missed the measured band gap by 0.15 eV on average, and was more often too wide."}, "notes": ["For the gap with spin–orbit coupling, each band edge is moved as the coupling moves it in r²SCAN.", "The DFT code gives the quasiparticle levels, and our own scripts extrapolate them in plane waves and k-points and interpolate them onto a denser mesh of k-points.", "Coordinates of k are in the reciprocal axes of the conventional cell."], "structure": {"cell": {"a": 14.845, "b": 17.854, "c": 5.975}, "sites": [["Sr", "8a", 0, 0, 0], ["Sr", "16b", 0.002, 0.1672, 0.4745], ["As", "16b", 0.0859, 0.3299, 0.4811], ["As", "16b", 0.0859, 0.4978, 0.001]], "relaxed_in": "r²SCAN+rVV10", "starting_structure": "a measured one from the Crystallography Open Database"}, "values": {"band_gap_eV": 1.33, "gap_type": "indirect", "valence_top_at": "near k = (0, 0, 0.44)", "conduction_bottom_at": "Γ", "least_direct_gap_eV": 1.61, "least_direct_gap_at": "Γ", "numerical_error_eV": 0.06, "quasiparticle_weight_at_valence_top": 0.74, "quasiparticle_weight_at_conduction_bottom": 0.76, "gap_between_the_same_states_in_r²SCAN_eV": 0.85, "gap_between_the_same_states_with_bare_exchange_eV": 5.5, "band_gap_with_spin_orbit_eV": 1.31, "least_direct_gap_with_spin_orbit_eV": 1.58}, "ground_state": {"method": "r²SCAN+rVV10", "program": "dft", "energy_above_hull_meV_per_atom": 0, "band_gap_eV": 0.83, "magnetic_order": "none"}, "notes_on_the_results": {"notes": ["G₀W₀ starts from r²SCAN without rVV10, whose gap on this structure is 0.85 eV.", "On 24 k-points, with the screening and the empty bands cut off at 100 eV, G₀W₀'s gap is an unconverged 1.25 eV. Extrapolating the mesh, from 9 and 24 points, changes that by +0.01 eV. Extrapolating the basis, by runs with harder PAW files and cutoffs of up to 260 eV on a coarser mesh, and by a remainder that is fitted to higher cutoffs in small cells, changes it by +0.07 eV. An edge lies between the mesh's points, where the correction is interpolated. The numerical error is about ±0.06 eV, mostly from the basis.", "Spin–orbit coupling changes r²SCAN's gap by under 0.02 eV."]}, "run_times": {"this_property": ["G₀W₀@r²SCAN quasiparticle energies with their ground state, 3 runs (14 atoms): from 35 s (3 k-points, 989 bands, 100 eV screening cutoff) to 77 s (9 k-points, 989 bands, 100 eV screening cutoff) on 4 vCPUs, summing to 2.6 min.", "G₀W₀@r²SCAN quasiparticle energies with their ground state, 2 runs (14 atoms): 37 s (3 k-points, 1,995 bands, 165 eV screening cutoff) and 49 s (24 k-points, 989 bands, 100 eV screening cutoff) on 16 vCPUs (AMD EPYC).", "G₀W₀@r²SCAN quasiparticle energies with their ground state (14 atoms, 3 k-points, 3,859 bands, 260 eV screening cutoff): 1.8 min on 60 vCPUs (Intel Xeon).", "r²SCAN+rVV10 single point with band energies, 2 runs (14 atoms, 81 k-points): 16 s (bands at 2 k-points) and 59 s (bands at 7 k-points) on 4 vCPUs (Intel Xeon).", "r²SCAN single point, 2 runs (14 atoms): 14 s (24 k-points) and 41 s (160 k-points) on 4 vCPUs (AMD EPYC).", "r²SCAN single point with band energies (14 atoms, 81 k-points, bands at 89 k-points): 86 s on 16 vCPUs (Intel Xeon).", "r²SCAN single point with band energies (14 atoms, 81 k-points, bands at 18 k-points): 38 s on 4 vCPUs (AMD EPYC).", "r²SCAN+SOC single point with band energies (14 atoms, 45 k-points, with a search for the band edges over many further k-points): 1.8 min on 16 vCPUs (Intel Xeon).", "r²SCAN single point with band energies (14 atoms, 81 k-points, bands at 2 k-points): 14 s on 4 vCPUs (AMD EPYC 9R45).", "Together these used 3.5 vCPU-hours."]}}